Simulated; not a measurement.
{"formula": "ScSi", "space_group": "Cmcm", "property": "relaxed structure and ground state", "method": {"name": "PBEsol", "program": "VASP 6.6.1", "in_general": "The crystal is relaxed with density functional theory in VASP, a plane-wave PAW code, using PBEsol, a GGA functional, with spin. DFT starts from a learned potential's guess (PET-MAD or PET-OMat) where that lies near the starting structure, and from the starting structure too where the guess goes far. A few collinear magnetic orders are tried wherever a moment survives, and the relaxation keeps the starting symmetry unless such an order lowers it. All this is at 0 K, for perfectly ordered crystals, without zero-point energy, spin–orbit coupling, a Hubbard U or long-range dispersion forces. VASP gives the energies, forces and stresses, and our own optimiser moves the atoms and the cell, with the stress corrected for the finite cutoff."}, "structure": {"cell": {"a": 3.948, "b": 9.823, "c": 3.64}, "sites": [["Sc", "4c", 0, 0.139, 0.25], ["Si", "4c", 0, 0.4186, 0.25]], "relaxed_in": "PBEsol", "starting_structure": "a calculated one from the Materials Project", "before_relaxation": {"space_group": "Cmcm", "cell": {"a": 3.994, "b": 9.907, "c": 3.667}, "sites": [["Sc", "4c", 0, 0.1392, 0.25], ["Si", "4c", 0, 0.4194, 0.25]]}}, "values": {"volume_Å3_per_atom": 17.64, "density_g_per_cm3": 3.44, "formation_energy_eV_per_atom": -0.911, "band_gap_eV": 0.0, "magnetic_order": "none"}, "notes_on_the_results": {"notes": ["Relaxed ScSi: space group Cmcm, 4 atoms in the primitive cell, 17.64 Å³ per atom, 3.44 g/cm³", "Neighbours: Sc has 7 Si (4 at 2.74, 1 at 2.75 and 2 at 2.93 Å) and 8 Sc (2 at 3.28, 4 at 3.46 and 2 at 3.64 Å). Si has 2 Si at 2.42 Å (97° apart) and 7 Sc (4 at 2.74, 1 at 2.75 and 2 at 2.93 Å).", "Formation energy: −0.911 eV per atom, from hcp Sc (space group P6_3/mmc) and Si (space group Fd-3m).", "Magnetism: no moments. No lower state came from starting with parallel spins.", "Band gap (PBEsol): none, so it is a metal. The density of states at the Fermi level, averaged over about 0.1 eV, is 0.53 per eV per atom."]}, "run_times": {"this_calculation": ["VASP, PBEsol single point, 3 runs (4 atoms, light settings): from 11 s (75 k-points, spin-polarised) to 24 s (336 k-points, spin-polarised) on 16 vCPUs, summing to 52 s.", "The learned potential PET-OMat, finite-difference Hessian to precondition DFT's relaxation, 2 runs (4 atoms): 10 to 11 s each on 4 vCPUs (AMD EPYC).", "VASP, PBEsol relaxation, 2 runs (4 atoms, 3 steps): 28 s (256 k-points) and 1.7 min (1,600 k-points) on 16 vCPUs.", "VASP, PBEsol single point with band energies (4 atoms, 720 k-points, bands at 268 k-points): 52 s on 16 vCPUs (AMD EPYC).", "Together these used 64 vCPU-minutes."]}}